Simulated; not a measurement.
{"formula": "Mg4SnBi", "space_group": "C2/c", "property": "electric field gradients and quadrupole couplings", "method": {"name": "r²SCAN", "program": "dft", "known_error": "In our tests on 74 crystals, 83 quadrupole couplings of various elements lay typically 10% from the measured ones, and within 25% four times in five, though small ones can be far off."}, "notes": ["The gradients are for atoms at rest. Vzz is the tensor's principal value of largest size. A coupling is the size of eQVzz/h, for the isotope's tabulated quadrupole moment Q (Stone, IAEA, INDC(NDS)-0833, 2021, and for Bi arXiv:2503.19488). A site's number counts its element's sites in the structure's order. The gradients are calculated with harder PAW data than usual, which can change the gradients at elements other than Bi by about a tenth.", "Spin–orbit coupling is left out, which can move the gradients at and beside Sn and Bi. In our tests it moved some heavy elements' by next to nothing, and Bi's in Bi₂Se₃ by over half."], "caution": "Some of these results are doubtful; see the notes after them.", "structure": {"cell": {"a": 10.02, "b": 10.267, "c": 7.847, "beta": 129.62}, "sites": [["Mg", "8f", 0.1176, 0.1167, 0.4985], ["Mg", "8f", 0.1768, 0.3651, 0.7645], ["Sn", "4e", 0, 0.8706, 0.25], ["Bi", "4e", 0, 0.3782, 0.25]], "relaxed_in": "r²SCAN", "starting_structure": "a calculated one from the Alexandria database"}, "values": {"sites": {"Mg1": {"Vzz_1e21_V_per_m2": -0.64, "asymmetry": 0.42, "isotope": "25Mg", "quadrupole_coupling_size_MHz": 3.08, "highest_NQR_line_MHz": 0.895}, "Mg2": {"Vzz_1e21_V_per_m2": -1.14, "asymmetry": 0.45, "isotope": "25Mg", "quadrupole_coupling_size_MHz": 5.49, "highest_NQR_line_MHz": 1.59}, "Sn": {"Vzz_1e21_V_per_m2": -4.47, "asymmetry": 0.09}, "Bi": {"Vzz_1e21_V_per_m2": -13.4, "asymmetry": 0.77, "Vzz_axis": "at 46° to its shortest bond (to Mg)", "isotope": "209Bi", "quadrupole_coupling_size_MHz": 137, "highest_NQR_line_MHz": 21.6}}}, "ground_state": {"method": "r²SCAN", "program": "dft", "energy_above_hull_meV_per_atom": 129, "magnetic_order": "none"}, "notes_on_the_results": {"notes": ["By Löwdin's projections, Bi's p orbital along the axis of Vzz holds 1.62 electrons, and the two across it 1.57 each on average. These counts move charge from anions to cations, so they compare only between sites with like neighbours, and to about 0.03 electron. In our tests an imbalance of under 0.2 electron followed the gradient poorly.", "At Mg1, Mg2 and Sn, a coarser mesh of k-points may change the gradient by up to a quarter, or by 0.04 × 10²¹ V/m² where it is small."]}, "run_times": {"this_property": ["r²SCAN single point with electric field gradients, 2 runs (12 atoms, 800 eV cutoff): 34 s (288 k-points) and 66 s (648 k-points) on 16 vCPUs (Intel Xeon).", "r²SCAN single point (12 atoms, 288 k-points): 15 s on 16 vCPUs (Intel Xeon).", "Together these used 31 vCPU-minutes."]}}